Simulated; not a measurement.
{"formula": "Mn3Ir", "space_group": "P4/mmm", "property": "relaxed structure and ground state", "method": {"name": "SCAN", "program": "VASP 6.6.1", "in_general": "The crystal is relaxed with density functional theory in VASP, a plane-wave PAW code, using SCAN, a meta-GGA functional, with spin. DFT starts from a learned potential's guess (PET-MAD or PET-OMat) where that lies near the starting structure, and from the starting structure too where the guess goes far. A few collinear magnetic orders are tried wherever a moment survives, and the relaxation keeps the starting symmetry unless such an order lowers it. All this is at 0 K, for perfectly ordered crystals, without zero-point energy, spin–orbit coupling, a Hubbard U or long-range dispersion forces. VASP gives the energies, forces and stresses, and our own optimiser moves the atoms and the cell, with the stress corrected for the finite cutoff."}, "caution": "Some of these results are doubtful; see the notes after them.", "values": {"volume_Å3_per_atom": 13.5, "density_g_per_cm3": 10.98, "formation_energy_eV_per_atom": -0.372, "band_gap_eV": 0.0, "magnetic_order": "ferrimagnetic", "net_spin_moment_μB_per_formula_unit": 3.67, "largest_atomic_spin_moment_μB": 3.64}, "structure": {"cell": {"a": 3.84, "c": 3.662}, "sites": [["Mn", "1a", 0, 0, 0], ["Mn", "2e", 0, 0.5, 0.5], ["Ir", "1c", 0.5, 0.5, 0]], "relaxed_in": "SCAN", "starting_structure": "a calculated one from the Alexandria database", "before_relaxation": {"space_group": "Pm-3m", "cell": {"a": 3.694}, "sites": [["Mn", "3c", 0, 0.5, 0.5], ["Ir", "1a", 0, 0, 0]]}}, "notes_on_the_results": {"notes": ["Relaxed Mn₃Ir: space group P4/mmm, 4 atoms in the primitive cell, 13.50 Å³ per atom, 10.98 g/cm³", "The crystal began in space group Pm-3m with 4 atoms in the primitive cell, and lost some of that symmetry.", "Neighbours: Mn1 has 8 Mn at 2.65 Å and 4 Ir at 2.72 Å [cuboctahedron]. Mn2 has 8 Mn (4 at 2.65 and 4 at 2.72 Å) and 4 Ir at 2.65 Å [cuboctahedron]. Ir has 12 Mn (8 at 2.65 and 4 at 2.72 Å) [cuboctahedron]. The shortest Ir–Ir distance is 3.66 Å.", "Formation energy: −0.372 eV per atom, from antiferromagnetic δ-Mn (space group Im-3m, not its usual form) and fcc Ir (space group Fm-3m).", "Magnetism: ferrimagnetic, with a net moment of 3.67 μB per formula unit (μ₀M = 0.791 T). Spins are opposed in all of the Mn1–Mn2 pairs at 2.65 Å and in none of the Mn2–Mn2 pairs at 2.72 Å. The moments within atomic spheres, whose radii are about 0.4 of each atom's shortest bond and so grow with it, are Mn2 3.54, Mn1 −3.64, Ir 0.12 μB.", "This is the lowest state found from five collinear starts. On the structure relaxed from parallel spins, rougher runs with fewer k-points give the states these energies in meV per Mn, by the share of Mn–Mn pairs that are opposed: this order (2/3 at 2.75 Å and none at 3.89 Å), −463; 2/3 at 2.75 Å and 1/3 at 3.89 Å, −381; 1/3 at 2.75 Å and 1/3 at 3.89 Å, −318; half at 2.75 Å and all at 3.89 Å, −274; parallel, 0. With each relaxed and with the full k-points, this state lies 531 meV per Mn below parallel spins.", "By our own fit to the orders' energies, the Mn–Mn pairs at 2.75 Å favour opposed spins, yet this order has 1/3 of them parallel. So a non-collinear order, which this search leaves out, is likely to be lower.", "Band gap (SCAN): none, so it is a metal. The density of states at the Fermi level, averaged over about 0.1 eV, is 0.39 per eV per atom. Its spin polarisation is 40%, in favour of the minority spin."]}, "run_times": {"this_calculation": ["VASP, SCAN single point, 9 runs (spin-polarised, light settings): from 62 s (4 atoms, 5×5×5 k-mesh) to 9.2 min (8 atoms, 6×6×6 k-mesh) on 4 vCPUs, summing to 44 min.", "The learned potential PET-OMat, finite-difference Hessian to precondition DFT's relaxation, 5 runs: from 8 s to 11 s (both of those: 4 atoms) on 4 vCPUs, summing to 46 s.", "VASP, SCAN relaxation, 5 runs (spin-polarised): from 11 min (4 atoms, 2,048 k-points, 3 steps) to 31 min (8 atoms, 6×6×6 k-mesh, 5 steps) on 16 vCPUs, summing to 86 min.", "VASP, SCAN single point with band energies (4 atoms, 1,960 k-points, bands at 207 k-points, spin-polarised): 8.8 min on 16 vCPUs (Intel Xeon).", "Together these used 28 vCPU-hours."]}}